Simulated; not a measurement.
{"formula": "V3O4F2", "space_group": "Pc", "property": "magnetic ordering temperature, exchange couplings and magnons", "method": {"name": "r²SCAN+U (U = 1 eV on V) fit to collinear orders' energies, with a classical Monte Carlo", "program": "The DFT code and UppASD 6.0.2", "known_error": "On oxides and fluorides with a U it was mostly too low, and came within a quarter of the measured ordering temperature for 7 of 9 in our first test but only 1 of 11 in a second, where it gave 0.1 to 2 times the measured one, and it was far too high for a ferromagnetic iodide."}, "notes": ["The Curie–Weiss temperature is much rougher than an ordering temperature, and can have the wrong sign where couplings compete.", "A coupling's neighbours are the number of such pairs that an atom of its first site has, on average.", "With a U the couplings and magnons may still be too strong. Classical spins order too low, which can hide that in the temperature.", "An element's sites are numbered as they come in the structure.", "The remaining notes are on the crystal's structure and ground state.", "In our tests on oxides, the gap in r²SCAN with a U missed measured ones by 0.5 eV on average, and was about as often too wide as too narrow.", "r²SCAN+U can choose the wrong magnetic order, or give one to a crystal that really has none."], "structure": {"cell": {"a": 4.561, "b": 4.582, "c": 10.239, "beta": 116.73}, "sites": [["V", "2a", 0, 0.2237, 0], ["V", "2a", 0.2332, 0.2706, 0.3145], ["V", "2a", 0.6183, 0.2533, 0.6597], ["O", "2a", 0.2418, 0.0589, 0.4894], ["O", "2a", 0.2997, 0.448, 0.1511], ["O", "2a", 0.9097, 0.0648, 0.1555], ["O", "2a", 0.9726, 0.4316, 0.8285], ["F", "2a", 0.5792, 0.0426, 0.8296], ["F", "2a", 0.6408, 0.4563, 0.484]], "relaxed_in": "r²SCAN+U (U = 1 eV on V)", "starting_structure": "a calculated one from the Materials Project"}, "values": {"curie_temperature_K": 220, "mean_field_temperature_K": 313, "curie_weiss_temperature_K": 277, "model_keeps_the_order": true, "magnon_bandwidth_meV": 199, "spin_wave_stiffness_meV_Å2": 169, "exchange_stiffness_pJ_per_m": 3.5, "mean_spins_with_what_they_induce_μB": {"V1": 1.0, "V2": 2.0, "V3": 2.0}, "chief_couplings": [{"pair": "V1–V2", "distance_Å": 2.91, "neighbours": 1, "J_meV": 2.2}, {"pair": "V1–V2", "distance_Å": 3.42, "neighbours": 1, "J_meV": 25.8}, {"pair": "V1–V2", "distance_Å": 3.45, "neighbours": 1, "J_meV": 16.8}, {"pair": "V1–V2", "distance_Å": 3.87, "neighbours": 1, "J_meV": 0.6}, {"pair": "V1–V2", "distance_Å": 3.9, "neighbours": 1, "J_meV": 0.7}, {"pair": "V1–V2", "distance_Å": 5.08, "neighbours": 1, "J_meV": 0.2}, {"pair": "V1–V2", "distance_Å": 5.24, "neighbours": 1, "J_meV": 1.8}, {"pair": "V1–V2", "distance_Å": 6.69, "neighbours": 1, "J_meV": 1.1}, {"pair": "V1–V3", "distance_Å": 3.12, "neighbours": 1, "J_meV": 7.1}, {"pair": "V1–V3", "distance_Å": 3.36, "neighbours": 1, "J_meV": 6.3}, {"pair": "V1–V3", "distance_Å": 3.5, "neighbours": 1, "J_meV": 9.4}, {"pair": "V1–V3", "distance_Å": 3.61, "neighbours": 1, "J_meV": 3.6}, {"pair": "V1–V3", "distance_Å": 3.74, "neighbours": 1, "J_meV": 0.8}, {"pair": "V1–V3", "distance_Å": 5.38, "neighbours": 1, "J_meV": 0.16}, {"pair": "V1–V3", "distance_Å": 6.98, "neighbours": 1, "J_meV": -0.16}, {"pair": "V2–V3", "distance_Å": 3.16, "neighbours": 1, "J_meV": -1.3}, {"pair": "V2–V3", "distance_Å": 3.34, "neighbours": 1, "J_meV": 13.6}, {"pair": "V2–V3", "distance_Å": 3.48, "neighbours": 1, "J_meV": 12.8}, {"pair": "V2–V3", "distance_Å": 3.59, "neighbours": 1, "J_meV": 9.3}, {"pair": "V2–V3", "distance_Å": 3.72, "neighbours": 1, "J_meV": 1.0}, {"pair": "V2–V3", "distance_Å": 5.41, "neighbours": 1, "J_meV": 0.36}, {"pair": "V2–V3", "distance_Å": 5.5, "neighbours": 1, "J_meV": 1.1}, {"pair": "V2–V2", "distance_Å": 4.56, "neighbours": 2, "J_meV": 0.35}, {"pair": "V2–V2", "distance_Å": 4.58, "neighbours": 2, "J_meV": 2.3}, {"pair": "V2–V2", "distance_Å": 5.52, "neighbours": 2, "J_meV": 0.35}, {"pair": "V2–V2", "distance_Å": 5.53, "neighbours": 2, "J_meV": 1.7}, {"pair": "V2–V2", "distance_Å": 5.67, "neighbours": 2, "J_meV": 0.33}, {"pair": "V2–V2", "distance_Å": 5.69, "neighbours": 2, "J_meV": 1.4}, {"pair": "V1–V1", "distance_Å": 4.58, "neighbours": 2, "J_meV": -0.9}, {"pair": "V1–V1", "distance_Å": 5.5, "neighbours": 2, "J_meV": 0.24}, {"pair": "V1–V1", "distance_Å": 5.71, "neighbours": 2, "J_meV": 0.23}, {"pair": "V3–V3", "distance_Å": 4.58, "neighbours": 2, "J_meV": -0.29}, {"pair": "V3–V3", "distance_Å": 5.58, "neighbours": 2, "J_meV": 0.17}, {"pair": "V3–V3", "distance_Å": 5.62, "neighbours": 2, "J_meV": -0.22}, {"pair": "V3–V3", "distance_Å": 6.47, "neighbours": 2, "J_meV": -0.3}]}, "ground_state": {"method": "r²SCAN+U", "program": "dft", "energy_above_hull_meV_per_atom": 7, "magnetic_order": "ferromagnetic"}, "notes_on_the_results": {"notes": ["The couplings are from the energies of collinear orders, with the relaxed crystal held. 102 runs were made, in cells of up to 36 atoms, of which 24 are left out, for moments that changed their sizes or directions. The k-meshes have 50 to 100 points.", "They are fitted to E = −Σ J e·e over pairs of unit vectors, so a positive J favours parallel spins. There are 52 couplings, out to 7.5 Å, which take in those of longer bonds. Of the couplings, 17 are too small to tell from none, and taken as none. The fit has no separate term for 33 bonds within that reach, the shortest at 5.61 Å, so their couplings are either missing or taken in by others. The fit misses the energies by 0.14 meV per spin, where those energies span 70 meV per spin.", "All of one atom's couplings add up to: V1 +75.4, V2 +98.8, V3 +62.7 meV.", "In the model this order is stable against every small turn, so no spiral, canting or other order lies lower.", "The magnons are from linear spin-wave theory without anisotropy. Their stiffness is the geometric mean of three principal values that run from 120 to 250 meV Å².", "With the same couplings, quantum spins that all had one S would have mean-field and Curie–Weiss temperatures (S + 1)/S times as large as these classical ones. But the model's moments differ in size, and if the real spins do too, no such factor holds.", "The remaining notes are on the crystal's structure and ground state.", "The crystal's structure is within 0.1 Å of space group P2_1/c.", "Another structure of this formula, one from the Materials Project in space group Pmn2_1, lies 5 meV per atom below the crystal.", "The gap depends on the magnetic order: on the k-points of the final runs in r²SCAN+U, an order with opposed spins at +10.7 meV per V has a gap about 0.4 eV wider than the given order's."]}, "run_times": {"this_property": ["r²SCAN+U single point, 102 runs (spin-polarised): from 9 s (18 atoms, 100 k-points) to 2.6 min (36 atoms, 75 k-points) on 16 vCPUs, summing to 1.9 h.", "UppASD, classical Heisenberg Monte Carlo temperature scan with the model's ground state and spin waves (6 spins and 70 couplings per cell, supercells of some thousands of spins): 20 s on 16 vCPUs (Intel Xeon).", "Together these used 30 vCPU-hours."]}}